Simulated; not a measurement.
{"formula": "Nb4Al2C", "space_group": "Fd-3m", "property": "plasma frequency and Fermi velocity", "method": {"name": "r²SCAN", "program": "The DFT code and BoltzTraP2 26.3.1", "known_error": "In our tests on 28 metals, its plasma frequencies missed the measured ones by 13% in the median and were mostly too high, most of all in the magnets Fe and FeSn, at 1.7 and 2.6 times the measured."}, "notes": ["BoltzTraP2 interpolated the bands from 2456 irreducible k-points. The sums over the Fermi surface are at 300 K, without spin–orbit coupling. The plasma frequency is Drude's, unscreened. All electrons are taken to have one mean free path λ, which isn't calculated. Correlations that make electrons heavier are left out."], "structure": {"origin_choice": 2, "cell": {"a": 11.98}, "sites": [["Nb", "16c", 0, 0, 0], ["Nb", "48f", 0.4329, 0.125, 0.125], ["Al", "32e", 0.2157, 0.2157, 0.2157], ["C", "16d", 0.5, 0.5, 0.5]], "relaxed_in": "r²SCAN", "starting_structure": "a calculated one from the Alexandria database"}, "values": {"plasma_frequency_eV": 2.3, "rms_fermi_velocity_1e5_m_per_s": 3.23, "resistivity_times_mean_free_path_1e-16_ohm_m2": 32.0}, "ground_state": {"method": "r²SCAN", "program": "dft", "energy_above_hull_meV_per_atom": 67, "magnetic_order": "none"}, "notes_on_the_results": {"notes": ["On their own k-mesh, these sums have 0.30 states per eV and atom at the Fermi level."]}, "run_times": {"this_property": ["r²SCAN single point with band energies, 17 runs (28 atoms, 5×5×5 k-mesh): from 10 s (bands at 16 k-points) to 92 s (bands at 614 k-points) on 16 vCPUs (AMD EPYC), summing to 14 min.", "BoltzTraP2, band interpolation and Boltzmann transport, 7 runs (28 atoms, 15 bands): from 3 s (16 irreducible k-points) to 1.7 min (2,456 irreducible k-points) on 4 vCPUs (Intel Xeon), summing to 2.4 min.", "Together these used 3.9 vCPU-hours."]}}